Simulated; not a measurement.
{"formula": "Cs3KTl2Br6", "space_group": "C2/m", "property": "spin–orbit splittings at the band edges", "method": {"name": "r²SCAN with spin–orbit coupling", "program": "dft", "known_error": "In our tests on 11 semiconductors with no atom heavier than tellurium, r²SCAN's split-off energies were typically 5% under the measured ones (in Carrier and Wei, arXiv:cond-mat/0403409), while its gaps are usually too narrow, and its spin splittings have had only one test against measurement (Sakano et al., arXiv:1205.3005)."}, "notes": ["The bands, and so the gap, were made self-consistent with spin–orbit coupling, with no atom moved.", "The crystal has an inversion, which with time reversal keeps every level twofold, so no band's spins are split.", "Coordinates of k are in the reciprocal axes of the conventional cell.", "The remaining notes are on the crystal's structure and ground state.", "Without spin–orbit coupling, the gap in r²SCAN+rVV10 of a halide of Tl or Pb is typically about 10% too narrow.", "With spin–orbit coupling a gap in r²SCAN+rVV10 is usually too narrow, so it needn't be nearer the real one than the gap without."], "values": {"r²SCAN_gap_without_the_coupling_eV": 3.94, "r²SCAN_gap_with_the_coupling_eV": 3.7, "valence_top_at": "near k = (0.12, 0, −0.29)", "conduction_bottom_at": "zone-boundary point k = (0, 0, 0.5)", "valence_spin_splitting_meV": 0, "valence_spin_splitting_coefficient_α_eV_Å": 0, "conduction_spin_splitting_meV": 0, "conduction_spin_splitting_coefficient_α_eV_Å": 0}, "structure": {"cell": {"a": 8.433, "b": 14.591, "c": 8.456, "beta": 109.38}, "sites": [["Cs", "2a", 0, 0, 0], ["Cs", "4g", 0, 0.3306, 0], ["K", "2d", 0, 0.5, 0.5], ["Tl", "4h", 0, 0.1658, 0.5], ["Br", "4i", 0.2463, 0, 0.7266], ["Br", "8j", 0.2388, 0.3352, 0.7229]], "relaxed_in": "r²SCAN+rVV10", "starting_structure": "a calculated one from the Alexandria database"}, "ground_state": {"method": "r²SCAN+rVV10", "program": "dft", "energy_above_hull_meV_per_atom": 41, "magnetic_order": "none"}, "notes_on_the_results": {"notes": ["Without the coupling, neither edge is a threefold level that lies clear of the other bands, so no split-off energy is given."]}, "run_times": {"this_property": ["r²SCAN single point, 2 runs (12 atoms): 9 s (3×3×3 k-mesh) and 24 s (84 k-points) on 4 vCPUs.", "r²SCAN single point with band energies (12 atoms, 3×3×3 k-mesh, bands at 51 k-points): 9 s on 16 vCPUs (Intel Xeon).", "r²SCAN single point with band energies, 2 runs (12 atoms, 3×3×3 k-mesh): 10 s (bands at 10 k-points) and 18 s (bands at 25 k-points) on 4 vCPUs (AMD EPYC).", "r²SCAN+SOC single point with band energies (12 atoms, 3×3×3 k-mesh, with a search for the band edges over many further k-points): 13 s on 16 vCPUs (AMD EPYC).", "Together these used 9.9 vCPU-minutes."]}}